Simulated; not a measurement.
{"formula": "Sc3NiSi3", "space_group": "C2/m", "property": "relaxed structure and formation energy", "method": {"name": "r²SCAN", "program": "dft", "known_error": "On alloys and other crystals with few anions or none in our tests, it missed measured formation enthalpies by 0.05 eV per atom and volumes by 1.5% on average."}, "notes": ["A learned potential took the relaxation's first steps, and DFT finished it. No distortion of lower symmetry was looked for, except any that an order of spins or orbitals brings, so the crystal may be unstable against one.", "The hull is built from a list of measured and predicted phases of these elements, in the same method. Most of those were relaxed by a learned potential and then loosely by DFT, which in a few left the potential's cell as it was.", "In our tests the cohesive energies of 22 transition metals missed by 0.4 eV per atom on average, and a compound carries its elements' errors in proportion.", "The states at the Fermi level are averaged over about 0.1 eV.", "A label such as Sc1 counts that element's sites, in the structure's order.", "The formation energy is relative to hcp Sc (ferromagnetic in r²SCAN, unlike the real metal; the moments lower it by about 40 meV per atom), ferromagnetic fcc Ni and diamond Si."], "caution": "Some of these results are doubtful; see the notes after them.", "structure": {"cell": {"a": 9.789, "b": 3.975, "c": 12.786, "beta": 110.3}, "sites": [["Sc", "4i", 0.0262, 0, 0.3794], ["Sc", "4i", 0.1002, 0, 0.9209], ["Sc", "4i", 0.2431, 0, 0.2267], ["Ni", "4i", 0.2556, 0, 0.5954], ["Si", "4i", 0.3664, 0, 0.4546], ["Si", "4i", 0.382, 0, 0.924], ["Si", "4i", 0.4596, 0, 0.7627]], "relaxed_in": "r²SCAN", "before_relaxation": {"source": "a calculated one from the Materials Project", "space_group": "C2/m", "cell": {"a": 9.798, "b": 3.981, "c": 12.796, "beta": 110.31}, "sites": [["Sc", "4i", 0.026, 0, 0.3793], ["Sc", "4i", 0.1, 0, 0.9207], ["Sc", "4i", 0.2433, 0, 0.2266], ["Ni", "4i", 0.2555, 0, 0.5952], ["Si", "4i", 0.3664, 0, 0.4547], ["Si", "4i", 0.382, 0, 0.924], ["Si", "4i", 0.4592, 0, 0.7627]]}}, "values": {"formation_energy_eV_per_atom": -0.89, "energy_above_hull_meV_per_atom": 0, "cohesive_energy_eV_per_atom": 5.28, "band_gap_eV": 0.0, "states_at_fermi_level_per_eV_per_atom": 0.47, "unenhanced_sommerfeld_coefficient_mJ_per_K2_per_mol_of_atoms": 1.1, "density_g_per_cm3": 3.95, "volume_Å3_per_atom": 16.66, "magnetic_order": "none", "dimensions_of_bonding": 3, "is_polar": false, "nearest_neighbours_Å": {"Ni–Si": 2.29, "Si–Si": 2.43, "Sc–Si": 2.73}, "neighbours": {"Sc1": "7 Si at 2.73 to 3.13 Å, 4 Ni (2 at 2.85 and 2 at 2.89 Å) and 5 Sc at 3.30 to 3.60 Å", "Sc2": "7 Si at 2.75 to 2.93 Å and 8 Sc at 3.23 to 3.67 Å", "Sc3": "6 Si (3 at 2.74, 2 at 2.84 and 1 at 2.87 Å), 2 Ni at 3.02 Å and 7 Sc at 3.23 to 3.67 Å", "Ni": "4 Si (2 at 2.29, 1 at 2.37 and 1 at 2.40 Å) and 6 Sc (2 at 2.85, 2 at 2.89 and 2 at 3.02 Å)", "Si1": "3 Ni (2 at 2.29 and 1 at 2.40 Å), 1 Si at 2.47 Å and 5 Sc (1 at 2.74, 2 at 2.83 and 2 at 2.89 Å)", "Si2": "2 Si at 2.43 and 2.45 Å (101° apart) and 7 Sc at 2.74 to 2.93 Å", "Si3": "1 Ni at 2.37 Å, 1 Si at 2.43 Å (Ni–Si–Si 111°) and 7 Sc at 2.73 to 2.87 Å"}, "shortest_distances_of_other_pairs_Å": {"Ni–Ni": 3.12}, "lowest_mixture_of_other_formulas": [{"formula": "Sc3Ni2Si3", "space_group": "Cmcm", "share_of_atoms": 0.571, "formation_energy_eV_per_atom": -0.904, "structure_is_from": "the Materials Project"}, {"formula": "ScSi", "space_group": "Cmcm", "share_of_atoms": 0.429, "formation_energy_eV_per_atom": -0.87, "structure_is_from": "the Materials Project"}], "energy_above_that_mixture_meV_per_atom": -1}, "notes_on_the_results": {"notes": ["Learned potentials relaxed some other structures of this formula and put them higher, and DFT didn't calculate them, so one may still be lower. The nearest is in space group Pnma, and is estimated to lie about 10 meV per atom higher.", "The relaxed crystal is itself among the listed phases, one from the Materials Project, and the Materials Project or the COD lists a sample in its space group.", "No lower state came from starting with parallel or opposed spins."]}, "run_times": {"relaxation_and_ground_state": ["r²SCAN single point, 3 runs (14 atoms): from 9 s (144 k-points, light settings) to 28 s (36 k-points, spin-polarised) on 4 vCPUs (AMD EPYC), summing to 47 s.", "r²SCAN single point, 10 runs: from 5 s (14 atoms, 192 k-points, light settings) to 1.9 min (28 atoms, 96 k-points, spin-polarised, light settings) on 16 vCPUs, summing to 7.1 min.", "r²SCAN relaxation (14 atoms, 200 k-points, 8 steps): 34 s on 16 vCPUs (AMD EPYC).", "r²SCAN single point with band energies (14 atoms, 225 k-points, bands at 294 k-points): 18 s on 16 vCPUs (AMD EPYC).", "Together these used 2.2 vCPU-hours."]}}